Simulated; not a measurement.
{"formula": "Zr3CN2", "space_group": "Immm", "property": "pair of antisites", "of": {"defect": "C and N on each other's sites", "charge": 0}, "method": {"name": "r²SCAN supercell, relaxed in a fixed cell", "program": "dft", "known_error": "It wasn't checked against measurement; in our tests larger cells changed it by up to 0.52 eV, and may change it by more where the two atoms aren't neighbours or leave their sites."}, "notes": ["Two nearby atoms of unlike elements, from among C and N, were exchanged in a supercell of 54 atoms that repeats every 9.8 Å, and all atoms were relaxed in the fixed cell."], "structure": {"cell": {"a": 3.273, "b": 4.622, "c": 9.837}, "sites": [["Zr", "2a", 0, 0, 0], ["Zr", "4i", 0, 0, 0.3359], ["C", "2d", 0.5, 0, 0.5], ["N", "4j", 0.5, 0, 0.1656]], "relaxed_in": "r²SCAN", "starting_structure": "a calculated one from the Alexandria database"}, "values": {"energy_to_exchange_two_nearby_atoms_eV": 0.07}, "ground_state": {"method": "r²SCAN", "program": "dft", "energy_above_hull_meV_per_atom": 0, "magnetic_order": "none"}, "notes_on_the_results": {"notes": ["The cheapest pair is C–N (3.27 Å), whose exchange takes 0.07 eV.", "The mean distance to the atoms that were nearest to each site goes from 2.30 to 2.32 Å with N on C's site (6 Zr) and from 2.32 to 2.30 Å with C on N's site (6 Zr).", "A learned potential (PET-OMat) gave DFT its first guesses, and found no other low minimum by pushing the atoms around this pair, leaving aside any in which it goes back. Also relaxed: C–N (3.29 Å), 0.01 eV higher. The relaxation kept any symmetry that the pair has, which may be all that stops its atoms from going back."]}, "run_times": {"this_property": ["The learned potential PET-OMat, relaxations of a supercell with an antisite pair (54 atoms, 2 defect positions): 19 s on 16 vCPUs (AMD EPYC).", "r²SCAN relaxation in a fixed cell, 3 runs (54 atoms, 3×3×3 k-mesh, 4 steps): 26 to 56 s each on 16 vCPUs, summing to 2.1 min.", "r²SCAN single point, 6 runs (54 atoms): from 43 s to 2.4 min (both of those: 3×3×3 k-mesh, spin-polarised) on 16 vCPUs, summing to 8.2 min.", "r²SCAN single point, 2 runs (6 atoms): 7 s (243 k-points) and 21 s (1,944 k-points) on 4 vCPUs (Intel Xeon).", "Together these used 2.9 vCPU-hours.", "Its runs, timed or not, include those on the perfect crystal."]}}